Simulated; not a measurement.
{"formula": "LaAuTe", "space_group": "P4/nmm", "property": "Bader charges", "method": {"name": "r²SCAN+rVV10, with Bader's analysis of the density", "program": "our DFT code", "known_error": "In our tests on over 100 crystals, our DFT code's and VASP's mean charges of an element differed by 0.01 e in the median, and by about 0.3 e at most, in perchlorates, where our DFT code's match a calculation with all the electrons."}, "notes": ["A Bader charge is not an oxidation state: in a salt it's usually smaller, and in an alloy it also counts how the atoms share the space.", "Our own script averages the atoms' charges, and gives any maximum of the density on a bond between two like atoms of a non-metal or metalloid to those atoms.", "Electrons between the atoms, as in an electride, count as an atom's unless the density has a maximum there.", "The values leave out spin–orbit coupling."], "caution": "The crystal's structure or ground state is in some doubt; see the notes after the results.", "structure": {"origin_choice": 2, "cell": {"a": 4.477, "c": 8.61}, "sites": [["La", "2c", 0.25, 0.25, 0.2576], ["Au", "2a", 0.75, 0.25, 0], ["Te", "2c", 0.25, 0.25, 0.6462]], "relaxed_in": "r²SCAN+rVV10", "starting_structure": "a calculated one from the Alexandria database"}, "values": {"mean_charges_e": {"La": 1.72, "Au": -0.63, "Te": -1.08}, "mean_basin_volumes_Å3": {"La": 21.4, "Au": 26.4, "Te": 38.5}}, "ground_state": {"method": "r²SCAN+rVV10", "program": "our DFT code", "energy_above_hull_meV_per_atom": 72, "magnetic_order": "none"}, "notes_on_the_results": {"notes": ["The remaining notes are on the crystal's structure and ground state.", "The ground state's bands, in r²SCAN+rVV10, touch or overlap only slightly, and that functional can close a real gap."]}, "run_times": {"this_property": ["Our DFT code, r²SCAN+rVV10 single point with Bader charges (6 atoms, 512 k-points): 22 s on 4 vCPUs (AMD EPYC)."]}}